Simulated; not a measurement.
{"formula": "La6MoO12", "space_group": "R-3", "property": "band gap under pressure", "method": {"name": "r²SCAN, from cells of slightly less and more volume with the shape and atoms relaxed, at 0 K", "program": "dft", "known_error": "In our tests of r²SCAN on nine mostly stiff crystals without moments, the gap's dE/d ln V was on average 1.0 eV from the measured one and its dE/dP 7 meV per GPa, though a soft crystal's error per GPa can be many times that."}, "notes": ["The remaining notes are on the crystal's structure and ground state.", "The gap in r²SCAN is typically 20 to 30% too narrow, by our tests."], "structure": {"cell": {"a": 10.295, "c": 9.936}, "sites": [["La", "18f", 0.0481, 0.2565, 0.6487], ["Mo", "3a", 0, 0, 0], ["O", "18f", 0.0374, 0.2276, 0.4045], ["O", "18f", 0.0404, 0.1754, 0.8939]], "relaxed_in": "r²SCAN", "starting_structure": "a calculated one from the Alexandria database"}, "values": {"gap_slope_with_pressure_meV_per_GPa": -12.0, "gap_slope_with_log_volume_eV": 1.57, "least_direct_gap_slope_with_log_volume_eV": 1.13, "hydrostatic_bulk_modulus_GPa": 131}, "ground_state": {"method": "r²SCAN", "program": "dft", "energy_above_hull_meV_per_atom": 8, "band_gap_eV": 2.78, "magnetic_order": "none"}, "notes_on_the_results": {"notes": ["With 2% less and more volume (steps of 0.02 in ln V), and the shape and atoms relaxed, the pressure changes by +2.73 and −2.49 GPa, which is a bulk modulus of 131 GPa. Each 1% of volume changes a by 0.33% and c by 0.35%.", "The r²SCAN gap changes by −29 meV when squeezed and by +34 meV when stretched, so dE/d ln V is 1.57 eV and dE/dP is −12.0 meV per GPa.", "The least direct gap changes by −21 meV when squeezed and by +24 meV when stretched, so its dE/d ln V is 1.13 eV and its dE/dP is −8.7 meV per GPa."]}, "run_times": {"this_property": ["r²SCAN relaxation in a fixed cell, 5 runs (19 atoms, 162 k-points): from 15 s (3 steps) to 94 s (6 steps) on 16 vCPUs, summing to 3.5 min.", "r²SCAN single point with band energies, 3 runs (19 atoms, 54 k-points, bands at 42 k-points): 5 to 7 s each on 16 vCPUs (AMD EPYC), summing to 18 s.", "Together these used 61 vCPU-minutes."]}}